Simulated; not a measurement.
{"material": "amorphous SiO₂/largely crystalline HfO₂ with an oxide layer of 50% Ca and 50% Na", "family": "dipole layers between amorphous silica and largely crystalline hafnia", "design": {"dopant": "Na", "codopant": "Ca", "share": 50}, "added_cations_1e14_per_cm2": {"Ca": 3.63, "Na": 3.63}, "method": "Learned potentials made this structure. NEP89 quenched the two films, and PET-MAD relaxed them, and then, with every mass set to 25 u, melted the middle of the stack at 5000 K, held it at 3200 K for 4.5 ps, cooled it to 1400 K in 9 ps and then to 100 K, and relaxed it. r²SCAN at 500 eV (PAW, Γ point, dipole correction) then relaxed it for up to 12 steps, towards 0.12 eV/Å. Atoms tagged 0 stayed where the potentials put them, and those tagged 2 moved as one body. The undoped stacks' and crystalline oxides' values were calculated beforehand in the DFT code, with the same PAW files. A threshold shift is the vacuum step of a blank, which is the same stack with a layer of HfO₂, less this stack's.", "check_against_measurements": "This method missed its check: for six elements, differences between mean shifts were 0.32 V off, where 0.25 was allowed and predicting no change gives 0.44. That supports a large change's direction, and not its size. The other quantities are unchecked. No measured shift was compared for Ca. No measured shift was compared for Na.", "limits": "There is no silicon channel, gate metal or fixed charge, and the layer was put at the interface by hand. The potentials have no explicit long-range electrostatics. PET-MAD's energies favour large dipoles more than r²SCAN's do, so it probably exaggerates differences between layers. The slab's free faces can set its gap. The melt's height is fixed by an assumed volume for each oxide, which the added thickness mostly repeats.", "note": "This is one small glass. Its step scatters from glass to glass by 0.6 to 1.2 V, depending on the layer, so only the mean of many is a prediction. A state's shares are as the DFT code divides it among the atoms, and another division would give other shares.", "zero_of_the_shifts": "The blank only adds HfO₂ to HfO₂, which should shift nothing, yet its vacuum step lies 0.26 ± 0.05 V from that of the stack with no layer, for an unknown cause. So the zero of these shifts is unsure by about that much, and those from the blank were mostly more negative than the measured ones.", "threshold_shift_of_all_cells_V": {"mean": -1.185, "standard_error": 0.087, "cells": 128, "mean_from_the_stack_with_no_layer": -0.92}, "r2SCAN": {"vacuum_step_hafnia_less_silica_eV": 1.701, "slab_gap_eV": 2.498, "highest_filled_state_shares": {"O": 0.95, "Si": 0.0, "Hf": 0.05, "Ca": 0.0, "Na": 0.0}, "lowest_empty_state_shares": {"O": 0.71, "Si": 0.25, "Hf": 0.0, "Ca": 0.0, "Na": 0.03}, "threshold_shift_V": -2.652, "largest_force_left_eV_per_angstrom": 0.1, "dopants": {"Ca": {"effective_coordination_number": 4.8, "oxygen_bond_angstrom": 2.333, "share_of_its_oxygens_on_Si": 0.56, "share_of_its_oxygens_on_Hf": 0.44}, "Na": {"effective_coordination_number": 3.98, "oxygen_bond_angstrom": 2.357, "share_of_its_oxygens_on_Si": 0.59, "share_of_its_oxygens_on_Hf": 0.41}}, "Si_O_Si_bridges": 44, "oxygens_on_one_Si": 7, "O_O_bonds": 0}, "structure_from_the_learned_potentials": {"cell_angstrom": [10.5, 10.5, 28.0], "elements": "O O O O Si O O Si O O O Si O O Si O O Si O O O O O O O O O O Si O Si O Si O O Si O Si O O O O Si O Si O O Si O O Si Si Si O O Si O O O O O Si Si O Si Si O Si Si Si O O O O O O O O O O Hf Hf Hf Hf Hf O Hf O O Hf Hf O O O O O O O O Hf O O O Hf Hf O Hf O O Hf Hf O Hf O O Hf O O O O O O Hf O O Hf Hf Hf O O Hf Hf Hf O Hf O O O O O O O O O O O Ca O Na Na Na Ca O Ca O Ca O Na", "tags": "01000010101100001000110010110110011101110110101010101000111111100011011021212121222121112212122222112212122111122221211112211211211122221111122111111111111111", "positions_angstrom": [[1.927, 1.31, 7.496], [10.079, 9.407, 11.971], [3.949, 4.829, 5.724], [0.362, 1.265, 5.375], [1.901, 1.433, 5.863], [4.692, 8.739, 5.24], [5.16, 6.103, 14.069], [2.369, 4.428, 5.854], [1.212, 1.498, 12.403], [0.579, 6.617, 7.298], [5.091, 6.586, 11.276], [4.671, 5.578, 12.68], [9.398, 4.539, 7.075], [5.057, 4.369, 7.925], [8.849, 8.543, 5.92], [2.846, 0.21, 5.348], [0.599, 6.293, 11.838], [0.757, 1.27, 8.612], [10.086, 7.746, 5.199], [2.122, 8.178, 5.719], [8.995, 1.129, 10.968], [9.857, 3.28, 11.954], [7.41, 8.107, 5.287], [7.438, 3.297, 8.301], [5.607, 2.737, 10.024], [5.612, 6.641, 6.534], [4.69, 7.83, 9.201], [2.366, 7.094, 10.143], [5.364, 5.053, 6.494], [9.14, 1.397, 13.7], [5.66, 2.638, 11.667], [6.166, 9.104, 7.358], [8.04, 3.655, 6.824], [1.829, 3.968, 11.72], [0.36, 5.246, 9.418], [8.796, 8.154, 9.097], [9.86, 1.13, 7.807], [0.85, 2.69, 11.402], [4.877, 1.198, 11.877], [0.856, 2.467, 9.737], [2.357, 2.89, 5.301], [8.669, 9.653, 9.65], [6.855, 6.448, 10.826], [6.804, 4.389, 6.013], [1.64, 5.307, 12.622], [1.598, 4.3, 7.31], [3.893, 9.051, 11.388], [5.981, 8.136, 6.051], [6.356, 9.554, 12.156], [1.528, 5.65, 5.1], [5.181, 10.154, 11.296], [9.491, 1.085, 6.22], [6.137, 3.92, 9.067], [8.904, 10.156, 5.768], [3.611, 9.394, 7.546], [0.962, 7.053, 5.781], [4.975, 4.006, 12.278], [0.647, 10.48, 9.64], [7.476, 7.387, 9.655], [10.189, 7.651, 9.745], [6.692, 5.045, 10.048], [9.859, 10.255, 10.651], [3.845, 7.626, 10.566], [8.875, 8.168, 7.494], [4.966, 9.235, 8.437], [0.256, 5.11, 7.813], [3.113, 6.054, 12.534], [8.787, 2.064, 12.309], [3.306, 9.262, 5.947], [0.779, 6.592, 10.265], [5.366, 10.306, 9.615], [8.444, 2.309, 6.0], [2.495, 6.536, 22.838], [7.895, 0.228, 17.075], [2.491, 1.287, 22.841], [7.319, 3.106, 18.006], [5.993, 8.976, 22.897], [9.707, 2.399, 18.188], [4.24, 1.326, 20.887], [0.704, 5.044, 17.337], [9.494, 5.165, 21.367], [4.244, 2.58, 22.471], [0.744, 7.828, 22.469], [9.225, 4.173, 17.445], [7.742, 7.829, 22.468], [2.351, 10.412, 18.939], [0.628, 6.677, 18.686], [9.496, 0.09, 19.29], [7.742, 1.329, 20.886], [0.744, 2.578, 22.469], [0.759, 1.108, 18.755], [2.494, 8.977, 22.9], [6.211, 0.208, 19.135], [0.745, 4.05, 21.081], [0.739, 1.328, 20.885], [2.494, 3.728, 22.898], [9.492, 6.533, 22.839], [7.741, 6.579, 20.884], [2.557, 5.392, 19.256], [2.224, 9.182, 17.215], [5.992, 6.536, 22.839], [9.494, 3.724, 22.892], [4.098, 5.618, 17.111], [2.496, 10.415, 21.372], [9.395, 9.168, 16.883], [5.993, 1.287, 22.841], [5.993, 5.165, 21.368], [9.372, 9.017, 14.949], [9.167, 3.779, 15.553], [7.676, 6.898, 18.732], [4.388, 2.15, 16.089], [7.743, 9.302, 21.081], [5.993, 10.416, 21.371], [9.494, 8.973, 22.892], [5.994, 3.727, 22.895], [7.928, 1.326, 18.768], [4.241, 6.577, 20.882], [9.439, 7.895, 18.683], [7.49, 8.231, 17.06], [1.862, 2.71, 18.8], [5.907, 5.432, 19.189], [4.243, 4.05, 21.081], [4.243, 7.827, 22.469], [5.947, 7.987, 19.046], [2.471, 9.017, 15.146], [7.744, 2.58, 22.469], [6.011, 9.514, 17.557], [5.916, 4.422, 17.419], [4.243, 9.3, 21.082], [1.377, 5.155, 14.169], [2.512, 4.07, 17.702], [4.178, 6.927, 18.774], [9.495, 10.415, 21.369], [0.747, 9.301, 21.082], [2.494, 5.165, 21.368], [7.743, 4.052, 21.08], [4.232, 8.44, 17.223], [9.38, 5.41, 19.204], [2.548, 2.887, 15.863], [2.356, 7.811, 18.817], [4.43, 3.01, 17.828], [9.494, 1.283, 22.841], [0.742, 6.576, 20.884], [0.562, 0.033, 16.936], [0.703, 7.864, 16.957], [5.8, 3.385, 15.565], [8.236, 8.602, 13.042], [7.56, 6.522, 12.217], [4.496, 9.532, 14.301], [7.496, 1.038, 9.162], [7.794, 1.862, 15.444], [3.033, 6.675, 15.179], [5.096, 0.304, 16.134], [0.487, 3.097, 14.548], [7.613, 5.568, 17.119], [0.605, 10.132, 13.901], [7.195, 2.578, 12.208], [7.416, 5.097, 14.469]]}, "structure_after_r2SCAN": {"cell_angstrom": [10.5, 10.5, 28.0], "elements": "O O O O Si O O Si O O O Si O O Si O O Si O O O O O O O O O O Si O Si O Si O O Si O Si O O O O Si O Si O O Si O O Si Si Si O O Si O O O O O Si Si O Si Si O Si Si Si O O O O O O O O O O Hf Hf Hf Hf Hf O Hf O O Hf Hf O O O O O O O O Hf O O O Hf Hf O Hf O O Hf Hf O Hf O O Hf O O O O O O Hf O O Hf Hf Hf O O Hf Hf Hf O Hf O O O O O O O O O O O Ca O Na Na Na Ca O Ca O Ca O Na", "tags": "01000010101100001000110010110110011101110110101010101000111111100011011021212121222121112212122222112212122111122221211112211211211122221111122111111111111111", "positions_angstrom": [[1.927, 1.31, 7.496], [9.995, 9.391, 11.91], [3.949, 4.829, 5.724], [0.362, 1.265, 5.375], [1.901, 1.433, 5.863], [4.692, 8.739, 5.24], [5.063, 6.068, 14.006], [2.369, 4.428, 5.854], [1.079, 1.436, 12.207], [0.579, 6.617, 7.298], [5.028, 6.578, 11.227], [4.594, 5.539, 12.619], [9.398, 4.539, 7.075], [5.057, 4.369, 7.925], [8.849, 8.543, 5.92], [2.846, 0.21, 5.348], [0.551, 6.296, 11.801], [0.757, 1.27, 8.612], [10.086, 7.746, 5.199], [2.122, 8.178, 5.719], [8.961, 1.164, 10.848], [9.768, 3.288, 11.888], [7.41, 8.107, 5.287], [7.438, 3.297, 8.301], [5.564, 2.7, 9.968], [5.612, 6.641, 6.534], [4.681, 7.835, 9.191], [2.334, 7.094, 10.077], [5.364, 5.053, 6.494], [9.019, 1.311, 13.559], [5.573, 2.616, 11.62], [6.166, 9.104, 7.358], [8.04, 3.655, 6.824], [1.752, 3.961, 11.599], [0.333, 5.251, 9.405], [8.777, 8.172, 9.098], [9.86, 1.13, 7.807], [0.76, 2.692, 11.313], [4.768, 1.191, 11.832], [0.787, 2.523, 9.642], [2.357, 2.89, 5.301], [8.672, 9.682, 9.59], [6.79, 6.439, 10.787], [6.804, 4.389, 6.013], [1.566, 5.258, 12.546], [1.598, 4.3, 7.31], [3.82, 9.055, 11.34], [5.981, 8.136, 6.051], [6.308, 9.544, 11.984], [1.528, 5.65, 5.1], [5.098, 10.175, 11.23], [9.491, 1.085, 6.22], [6.121, 3.894, 9.058], [8.904, 10.156, 5.768], [3.611, 9.394, 7.546], [0.962, 7.053, 5.781], [4.884, 3.998, 12.151], [0.66, 10.486, 9.623], [7.454, 7.408, 9.658], [10.169, 7.654, 9.709], [6.652, 5.054, 9.99], [9.853, 10.29, 10.63], [3.8, 7.617, 10.535], [8.875, 8.168, 7.494], [4.966, 9.235, 8.437], [0.256, 5.11, 7.813], [3.038, 6.018, 12.45], [8.702, 2.052, 12.207], [3.306, 9.262, 5.947], [0.75, 6.604, 10.243], [5.294, 10.355, 9.561], [8.444, 2.309, 6.0], [1.892, 6.115, 22.398], [7.276, -0.1, 16.648], [1.888, 0.866, 22.4], [6.745, 2.739, 17.522], [5.39, 8.555, 22.456], [9.118, 2.022, 17.763], [3.637, 0.906, 20.446], [0.142, 4.634, 16.895], [8.89, 4.744, 20.926], [3.64, 2.159, 22.03], [0.141, 7.408, 22.028], [8.634, 3.815, 17.072], [7.139, 7.408, 22.028], [1.769, 10.059, 18.605], [0.094, 6.28, 18.28], [8.9, -0.33, 18.772], [7.139, 0.908, 20.445], [0.14, 2.158, 22.029], [0.196, 0.798, 18.357], [1.891, 8.556, 22.46], [5.616, -0.173, 18.696], [0.142, 3.629, 20.64], [0.136, 0.907, 20.444], [1.89, 3.307, 22.458], [8.889, 6.112, 22.398], [7.137, 6.158, 20.443], [1.964, 5.012, 18.812], [1.692, 8.856, 16.932], [5.388, 6.115, 22.398], [8.89, 3.304, 22.451], [3.547, 5.231, 16.703], [1.892, 9.994, 20.931], [8.856, 8.89, 16.716], [5.39, 0.866, 22.4], [5.39, 4.744, 20.927], [8.983, 8.835, 14.769], [8.616, 3.608, 15.15], [7.102, 6.52, 18.339], [3.824, 1.755, 15.661], [7.14, 8.881, 20.64], [5.39, 9.995, 20.93], [8.891, 8.552, 22.451], [5.391, 3.306, 22.455], [7.318, 0.973, 18.339], [3.638, 6.156, 20.441], [8.882, 7.489, 18.353], [6.99, 7.888, 16.692], [1.32, 2.361, 18.392], [5.324, 5.031, 18.734], [3.64, 3.629, 20.641], [3.64, 7.406, 22.028], [5.381, 7.61, 18.63], [2.002, 8.816, 14.866], [7.14, 2.159, 22.029], [5.463, 9.138, 17.134], [5.352, 4.067, 16.925], [3.64, 8.879, 20.641], [1.275, 5.058, 14.072], [1.971, 3.703, 17.273], [3.638, 6.528, 18.391], [8.892, 9.994, 20.928], [0.144, 8.88, 20.642], [1.89, 4.744, 20.928], [7.14, 3.631, 20.639], [3.681, 8.006, 16.794], [8.806, 5.016, 18.77], [1.969, 2.448, 15.482], [1.828, 7.434, 18.463], [3.885, 2.639, 17.374], [8.89, 0.862, 22.401], [0.139, 6.155, 20.444], [0.094, -0.249, 16.546], [0.155, 7.572, 16.656], [5.19, 3.009, 15.085], [8.11, 8.546, 12.867], [7.463, 6.441, 12.186], [3.961, 9.276, 13.916], [7.429, 1.023, 9.179], [7.298, 1.641, 15.045], [2.841, 6.598, 15.016], [4.547, -0.078, 15.731], [0.09, 3.116, 14.384], [7.038, 5.23, 16.708], [0.256, 10.082, 14.034], [7.112, 2.542, 12.106], [7.315, 5.357, 14.374]]}, "run_times": ["melt and quench of 2 cells with the learned potential PET-MAD, 64 runs (158 atoms): 2,185 to 5,118 s each on 4 vCPUs (AMD EPYC, Intel Xeon).", "r²SCAN relaxation, 128 runs (158 atoms): 114 to 1,376 s each on 16 vCPUs (AMD EPYC, Intel Xeon).", "HSE06 single point, 4 runs (158 atoms): 381 to 628 s each on 16 vCPUs (AMD EPYC)."]}